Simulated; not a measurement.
{"formula": "MgMn4O8", "space_group": "C2/m", "property": "relaxed structure and formation energy", "method": {"name": "r²SCAN+U (U = 1.7 eV on Mn)", "program": "dft", "known_error": "On oxides and halides with a U in our tests, it missed measured formation enthalpies by 0.03 eV per atom and volumes by 1% on average. Its competing phases and elements may have used any of our builds. Put on one zero, their energies agreed within 0.13 meV per atom in nine of ten, but about one magnetic run in fifty ended in another state."}, "notes": ["A learned potential took the relaxation's first steps, and DFT finished it. No distortion of lower symmetry was looked for, except any that an order of spins or orbitals brings, so the crystal may be unstable against one.", "The hull is built from a list of measured and predicted phases of these elements, in the same method. Most of those were relaxed by a learned potential and then loosely by DFT, which in a few left the potential's cell as it was.", "The energies of the metals with a U, and of O₂, F₂ and Cl₂, each have a shift that is fitted to measured formation enthalpies.", "A label such as Mn1 counts that element's sites, in the structure's order.", "The formation energy is relative to hcp Mg, Mn's fitted energy and O₂'s fitted energy.", "The relaxed crystal is itself among the listed phases, one from the Materials Project.", "Its gap is called direct or indirect in the zone of the magnetic cell, which is twice as large as the crystal's primitive cell and folds its bands.", "In our tests on oxides, the gap in r²SCAN with a U missed measured ones by 0.5 eV on average, and was about as often too wide as too narrow.", "r²SCAN+U can choose the wrong magnetic order, or give one to a crystal that really has none."], "caution": "Some of these results are doubtful; see the notes after them.", "structure": {"cell": {"a": 9.758, "b": 5.597, "c": 6.263, "beta": 128.46}, "sites": [["Mg", "2a", 0, 0, 0], ["Mn", "4f", 0.25, 0.25, 0.5], ["Mn", "4i", 0.3137, 0, 0.0682], ["O", "4i", 0.0904, 0, 0.3779], ["O", "4i", 0.4149, 0, 0.6358], ["O", "8j", 0.2045, 0.2359, 0.1483]], "relaxed_in": "r²SCAN+U (U = 1.7 eV on Mn)", "before_relaxation": {"source": "a calculated one from the Materials Project", "space_group": "C2/m", "cell": {"a": 9.947, "b": 5.732, "c": 6.375, "beta": 128.57}, "sites": [["Mg", "2a", 0, 0, 0], ["Mn", "4f", 0.25, 0.25, 0.5], ["Mn", "4i", 0.3154, 0, 0.0663], ["O", "4i", 0.0917, 0, 0.3775], ["O", "4i", 0.4169, 0, 0.6427], ["O", "8j", 0.2039, 0.2336, 0.1462]]}}, "values": {"formation_energy_eV_per_atom": -2.059, "energy_above_hull_meV_per_atom": 64, "band_gap_eV": 1.3, "gap_is_direct": false, "least_direct_gap_eV": 1.46, "density_g_per_cm3": 4.61, "volume_Å3_per_atom": 10.3, "magnetic_order": "antiferromagnetic", "kind_of_order_is_decided_in_this_method": true, "net_moment_μB_per_formula_unit": 0.0, "dimensions_of_bonding": 3, "is_polar": false, "nearest_neighbours_Å": {"Mn–O": 1.87, "Mg–O": 1.95}, "neighbours": {"Mg": "6 O (2 at 1.95 and 4 at 2.07 Å) [MgO₆ octahedron, angles 79 to 101°]", "Mn1": "6 O (2 at 1.87, 2 at 1.89 and 2 at 1.96 Å) [MnO₆ octahedron, angles 84 to 96°]", "Mn2": "5 O (2 at 1.94, 2 at 1.95 and 1 at 2.08 Å) [MnO₅ square pyramid]", "O1": "2 Mn at 1.87 Å and 1 Mg at 1.95 Å", "O2": "3 Mn (2 at 1.89 and 1 at 2.08 Å)", "O3": "3 Mn (1 at 1.94, 1 at 1.95 and 1 at 1.96 Å) and 1 Mg at 2.07 Å"}, "shortest_distances_of_other_pairs_Å": {"Mn–Mn": 2.8, "Mg–Mn": 2.82}, "lowest_mixture_of_other_formulas": [{"formula": "Mn5O8", "space_group": "C2/m", "share_of_atoms": 0.5, "formation_energy_eV_per_atom": -1.976, "structure_is_from": "the Materials Project"}, {"formula": "Mg2Mn3O8", "space_group": "R-3m", "share_of_atoms": 0.5, "formation_energy_eV_per_atom": -2.27, "structure_is_by_analogy": true}], "energy_above_that_mixture_meV_per_atom": 64}, "notes_on_the_results": {"notes": ["Through its 6 O, Mg shares edges with 6 Mn, and corners with 4 Mn. Through its 6 O, Mn1 shares edges with 2 Mg and 2 Mn, and corners with 6 Mn (Mn–O–Mn 123 to 131°). Through its 5 O, Mn2 shares edges with 1 Mg and 2 Mn, and corners with 2 Mg and 6 Mn (Mn–O–Mn 123 to 131°).", "Another structure of this formula, one from the Materials Project in space group R-3m, lies 13 meV per atom below the crystal. That structure has a formation energy of −2.072 eV per atom and 11.4 Å³ per atom, and is listed with 13 atoms in its primitive cell. On its own mesh of k-points, that structure's gap is 1.1 eV in r²SCAN+U (a full calculation may find another magnetic order, and a gap that differs by about 1 eV).", "Occupations of the d shells' natural orbitals, out of 1 for each spin, with U = 1.7 eV on Mn: Mn1, majority 0.99 × 3, 0.49, 0.46 and minority 0.36, 0.29, 0.14, 0.13 × 2; Mn2, majority 0.99 × 3, 0.98, 0.46 and minority 0.24, 0.13, 0.09, 0.08, 0.06.", "The electrons with a U may settle in several states, and this is the lowest that a search found in this cell."]}, "run_times": {"relaxation_and_ground_state": ["The learned potential PET-OMat, first guess at the structure, which DFT may not use (13 atoms): 10 s on 4 vCPUs (AMD EPYC).", "r²SCAN+U single point, 15 runs (spin-polarised): from 7 s (13 atoms, 4×4×4 k-mesh) to 31 s (13 atoms, 100 k-points, light settings) on 4 vCPUs, summing to 4.5 min.", "r²SCAN+U single point, 18 runs (spin-polarised): from 8 s (26 atoms, 48 k-points, light settings) to 34 s (26 atoms, 147 k-points) on 16 vCPUs (Intel Xeon), summing to 4.9 min.", "r²SCAN+U search for the lowest filling of the orbitals, 2 runs (spin-polarised, light settings): 21 s (26 atoms, 15 k-points) and 24 s (13 atoms, 3×3×3 k-mesh) on 4 vCPUs (Intel Xeon).", "r²SCAN+U relaxation, 2 runs (spin-polarised, 6 steps): 18 s (13 atoms, 5×5×5 k-mesh) and 33 s (26 atoms, 32 k-points) on 16 vCPUs (Intel Xeon).", "r²SCAN+U single point with band energies, 2 runs (26 atoms, 147 k-points, spin-polarised): 25 s (bands at 26 k-points) and 40 s (bands at 91 k-points) on 16 vCPUs (Intel Xeon).", "Together these used 2.2 vCPU-hours."]}}